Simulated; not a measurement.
{"formula": "Sc4SeS5", "space_group": "C2/m", "property": "point defect", "of": {"defect": "Co on Sc's site", "site": ["Sc", "4i", 0.1809, 0, 0.1175]}, "method": {"name": "HSE06 supercell at one k-point, with the atoms held where r²SCAN left them after a search in PBEsol, and corrected for its size", "program": "VASP 6.6.1, with our DFT code for the band gap and the permittivities, and pydefect 0.10.1 for the correction", "known_error": "Twelve levels of V to Ni in five semiconductors, none an oxide or halide, lay 0.2 eV too near the valence band on average and up to 0.75."}, "notes": ["VASP then ran HSE06 on four of the defect's structures and on the perfect cell, with the atoms held. Those are the states that were stable in r²SCAN or might become so, with any other spin that lay lowest in PBEsol but that neither of the two could hold, and the hybrid hasn't tested any other charge. The valence-band top is the perfect cell's highest level, moved by r²SCAN's step from its k-point to the true top, and the gap of 1.0 eV is HSE06's by our DFT code.", "Where Co has a partly filled d or f shell, its levels are less sure, since its structures and spins come from semilocal functionals, and a hybrid too can misplace such a shell.", "An electron that might trap itself beside it wasn't sought. Only the nearest neighbours are listed, so longer bonds may be left out."], "caution": "Some of these results are doubtful; see the notes after them.", "values": {"host_band_gap_eV": 0.99, "stable_charges": [0], "transition_levels": []}, "structure": {"cell": {"a": 16.132, "b": 3.732, "c": 7.65, "beta": 105.49}, "sites": [["Sc", "4i", 0.1809, 0, 0.1175], ["Sc", "4i", 0.495, 0, 0.7297], ["Se", "2a", 0, 0, 0], ["S", "2c", 0, 0, 0.5], ["S", "4i", 0.3386, 0, 0.1343], ["S", "4i", 0.3379, 0, 0.674]], "relaxed_in": "r²SCAN", "starting_structure": "a calculated one from the Alexandria database"}, "ground_state": {"method": "r²SCAN", "program": "our DFT code", "energy_above_hull_meV_per_atom": 95, "magnetic_order": "none"}, "notes_on_the_results": {"notes": ["Charges from +4 to −2 were calculated, in a supercell of 50 atoms whose images lie 9.8 Å apart. There, at one mean-value k-point, away from Γ, VASP relaxed 37 defect structures with PBEsol, and then, with r²SCAN, the best at each charge that the defect held. A relaxation stops, often at its first step in the second functional, once it is predicted to gain under 4 meV more in the first or 8 meV in the second, and that gain is counted. One that runs out of steps may have up to 50 meV left. The size correction (after Kumagai and Oba) uses a static permittivity of 14 to 21 by axis, from our DFT code's perturbation theory with r²SCAN. That functional gives this crystal a direct gap of only 0.44 eV, so the permittivity is a rough one, from a coarse k-mesh that avoids the points of high symmetry. Of two sites it is on the one that is lowest at a charge of 0, by 0.43 eV in PBEsol. Its other charges were started only there, and on another site its levels may differ.", "The defect is neutral at every Fermi level, with no level found in the gap. No positive state was found to be stable in the gap (though the crossing (+1/0) lies only 0.09 eV inside the valence band). No negative state was found to be stable in the gap.", "Counting from the valence-band top, the study from r²SCAN's energies, in the same gap, has (+1/0) at 0.28 eV.", "At a charge of 0, with two unpaired electrons and 85% of the atoms' spin on one Co, it has 5 S at 2.29 to 2.45 Å and 1 Se at 2.93 Å, where Sc had 5 S at 2.51 to 2.64 Å and 1 Se at 2.82 Å.", "In HSE06 some of the charge is in a band at a charge of +3, so that state is left out.", "In r²SCAN another spin lay about as low at a charge of +1 and 0. The hybrid may not have been run with that spin, so such a charge may be more stable than it seems here.", "The remaining notes are on the crystal's structure and ground state.", "In r²SCAN, a gap as narrow as this crystal's is often half the real one, or less."]}, "run_times": {"this_property": ["Our DFT code, r²SCAN single point (10 atoms, 36 k-points): 7 s on 4 vCPUs (AMD EPYC).", "Our DFT code, HSE06 single point with band energies (10 atoms, 80 k-points, bands at 2 k-points): 2.3 min on 16 vCPUs (AMD EPYC).", "Our DFT code, r²SCAN single point with band energies (10 atoms, 96 k-points, bands at 4 k-points): 12 s on 4 vCPUs (AMD EPYC).", "Our DFT code, r²SCAN DFPT permittivity and Born charges with their ground state (10 atoms, 36 k-points): 82 s on 16 vCPUs (AMD EPYC).", "Our DFT code, r²SCAN DFPT Γ-point phonons with their ground state (10 atoms, 36 k-points): 5.0 min on 16 vCPUs (AMD EPYC).", "pydefect, finite-size charge corrections, 44 runs: 2 to 3 s each on 4 vCPUs, summing to 94 s.", "Its runs, timed or not, include those on the perfect crystal, and the semilocal search for the defect's structures."]}}